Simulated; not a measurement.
{"formula": "YClF2", "space_group": "Cmcm", "property": "effective masses", "method": {"name": "r²SCAN without spin–orbit coupling or phonons, as the bare bands' conductivity masses, averaged over each edge's carriers at 300 K", "program": "The DFT code and BoltzTraP2 26.3.1", "known_error": "In our tests against HSE06 with spin–orbit coupling, r²SCAN's mean masses were 8% off for the electrons of 12 semiconductors and 13% off for the holes of nine, which were mostly too light."}, "notes": ["A carrier's mass is the harmonic mean over directions.", "The distance to the next band is the least at one k-point, among the states within 0.1 eV of the edge.", "Coordinates of k are in the reciprocal axes of the conventional cell.", "The remaining notes are on the crystal's structure and ground state.", "The gap of a halide in r²SCAN is typically 25 to 35% too narrow, by our tests."], "values": {"electron_mass_mₑ": 1.0, "electron_masses_by_direction_mₑ": {"along a": 0.71, "along b": 0.97, "along c": 1.9}, "electron_density_of_states_mass_mₑ": 1.1, "effective_density_of_conduction_states_at_300_K_per_cm3": 2.7e+19, "conduction_bottom_at": "zone-boundary point k = (0, 1, 0)", "distance_to_the_next_conduction_band_eV": 0.47, "hole_mass_mₑ": 2.3, "hole_masses_by_direction_mₑ": {"along c": 0.84, "along b": 16, "along a": 32}, "hole_density_of_states_mass_mₑ": 8.2, "effective_density_of_valence_states_at_300_K_per_cm3": 5.9e+20, "valence_top_at": "near k = (0.34, 0, 0)", "distance_to_the_next_valence_band_eV": 0.6}, "structure": {"cell": {"a": 3.724, "b": 9.858, "c": 6.859}, "sites": [["Y", "4c", 0, 0.2391, 0.25], ["Cl", "4c", 0, 0.9544, 0.25], ["F", "8f", 0, 0.319, 0.5675]], "relaxed_in": "r²SCAN", "starting_structure": "a calculated one, made by putting other elements into a structure from the Materials Project or the Crystallography Open Database and relaxing it with the learned potential PET-OMat"}, "ground_state": {"method": "r²SCAN", "program": "dft", "energy_above_hull_meV_per_atom": 6, "magnetic_order": "none"}, "run_times": {"this_property": ["r²SCAN single point with band energies, 2 runs (8 atoms, 72 k-points): 8 s (bands at 88 k-points) and 10 s (bands at 1 k-point) on 4 vCPUs (Intel Xeon).", "r²SCAN single point with band energies, 4 runs (8 atoms, 72 k-points): from 5 s (bands at 320 k-points) to 9 s (bands at 252 k-points) on 16 vCPUs (Intel Xeon), summing to 29 s.", "BoltzTraP2, band interpolation and Boltzmann transport (8 atoms, 3 bands, 588 irreducible k-points): 4 s on 4 vCPUs (Intel Xeon).", "Together these used 9.2 vCPU-minutes."]}}